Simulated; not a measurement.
{"conductor": "TiSi (FeB type)", "space_group": "Pnma (62)", "shape": "a free-standing wire along [010]", "atoms_in_the_bare_cut's_repeat": "Ti2Si2", "nominal_diameter_nm_at_r²SCAN's_lattice": 0.45, "series": ["The wires of TiSi (FeB type) along [010]"], "about": "The ballistic conductance counts the channels that are open along the current, with the atoms at rest. It's the most that this perfect periodic structure could pass, with ideal contacts, and isn't a resistivity: a real line conducts far less once it's longer than a mean free path, and roughness can scatter its surface's states most.", "method": "Plane-wave PAW DFT in VASP, in r²SCAN, PBEsol and RPBE, at 450 eV, with the datasets Si and Ti_pv, about 11 Å of vacuum and no dipole correction. The structure is r²SCAN's, and in PBEsol and RPBE it's scaled evenly to that method's own bulk volume, without being relaxed again. The self-consistent run, which gives the work function, has a Gaussian smearing of 0.06 eV, and k-points that span 60 Å or more. In its fixed potential we took the bands and their slopes at 78 k-points in r²SCAN, on a mesh that is 6 times as fine near the Fermi level. Our own script then continued each level linearly across its cell of that mesh, found the chemical potential at 300 K, and averaged the number of open channels over the electrons' energies. The bulk's values are calculated likewise, along the same direction. The nominal diameter and cross-section are those of a cylinder that holds the conductor's atoms at the bulk's mean volume for an atom. The excess energy is at 0 K, over as much of the bulk crystal as its atoms make. 1 fΩ m² is 10⁻¹⁵ Ω m², and one quantum is 77.5 µS.", "structure_found_by": "Of the round cuts of about this diameter through the crystal, we took the one that breaks the fewest bonds for its girth and keeps near the formula, by a count of bonds and not by DFT. It keeps r²SCAN's bulk lattice along its axis, in the shortest repeat. PBEsol relaxed all its atoms, both as cut and from a shaken start with no symmetry. The shaken one ended no lower, to within 4 meV, so r²SCAN then relaxed the other. Longer repeats and other packings weren't searched, so it needn't be the lowest form, and a real wire might reconstruct or break up. r²SCAN's relaxation has 0.1 eV of smearing, and k-points that span 80 Å or more. With those it also tried a start with parallel moments and one with mixed signs, and larger moments where a start didn't settle. The cell is 0.304 eV lower with moments, so it was relaxed again with them, and the other methods start from those. Each method's final run also started from larger moments, whose state is taken, with no further relaxation, if it's over 3 meV lower. r²SCAN was also searched again with its final run's settings, from parallel and mixed moments, and the lowest settled state is taken if it's over 3 meV lower, in that method alone and with no further relaxation. Another magnetic order may be lower still.", "tests": "Our sums gave free electrons' exact conductance within 1% in one, two and three dimensions, but they can miscount at a node or a small gap, usually upwards, unless the mesh there is very fine. Several metals' bulk conductances are within about 1% of those that a second code, our DFT code, gave by another method, and CoSi's and CuAl2's within 3%. A finer mesh moved most tested bulks' by at most about 1%. In six wires, of Cu, Ru, Mo, NiAl, CoSi and NbAs, a cutoff of 600 eV, 5 Å more vacuum or denser k-points in the self-consistent run moved r²SCAN's conductance by at most 1.3%, its excess energy by 0.2% and its work function by 0.09 eV (2%). Two other settings matter more. ", "lab_check": "The conductance hasn't been checked against measurements. The work functions missed our check, on 24 clean faces of ten elements, in films of 1.5 nm or more, against Derry, Kern and Worth's recommended values (as arXiv:1902.07811 quotes them). On average r²SCAN's were 0.28 eV (5.9%) off, PBEsol's 0.20 eV (4.2%) and RPBE's 0.41 eV (8.7%), mostly too low, where our mark was 5%. Their changes between faces were 38 to 43% off, against a mark of 35%, though about 89% had the right sign.", "doubts": ["Some of these results are doubtful; see the notes after them."], "results": {"r²SCAN": {"ballistic_conductance_along": {"[010]": {"in_quanta_of_2e2_over_h": 1.96, "per_area_of_the_cross_section_per_fOhm_m2": 0.935, "the_bulk's_per_fOhm_m2": 0.251, "over_the_bulk's": 3.72, "quanta_with_the_chemical_potential_shifted_by_eV": {"-0.2": 1.14, "-0.1": 1.59, "+0.1": 1.99, "+0.2": 1.88}, "percent_in_the_up_spin": 49, "conductivity_over_the_bulk's_if_all_states_had_one_lifetime": 4.86}}, "density_of_states_at_the_chemical_potential_per_eV_and_atom_of_the_conductor": 0.567, "the_bulk's_density_of_states": 0.239, "work_function_eV": 3.74, "excess_energy_eV_per_atom": 1.966, "excess_energy_per_nominal_surface_J_m2": 2.43, "moments_in_the_atoms'_spheres_muB": {"least": -0.02, "most": 1.24, "sum": 2.44}}, "PBEsol": {"lengths_scaled_by": 0.9945, "ballistic_conductance_along": {"[010]": {"in_quanta_of_2e2_over_h": 1.64, "per_area_of_the_cross_section_per_fOhm_m2": 0.791, "the_bulk's_per_fOhm_m2": 0.263, "over_the_bulk's": 3.01, "quanta_with_the_chemical_potential_shifted_by_eV": {"-0.2": 2.07, "-0.1": 2.29, "+0.1": 1.7, "+0.2": 2.28}, "percent_in_the_up_spin": 39, "conductivity_over_the_bulk's_if_all_states_had_one_lifetime": 4.51}}, "density_of_states_at_the_chemical_potential_per_eV_and_atom_of_the_conductor": 0.595, "the_bulk's_density_of_states": 0.261, "work_function_eV": 3.84, "excess_energy_eV_per_atom": 2.085, "excess_energy_per_nominal_surface_J_m2": 2.6, "moments_in_the_atoms'_spheres_muB": {"least": 0.0, "most": 1.07, "sum": 2.14}}, "RPBE": {"lengths_scaled_by": 1.0103, "ballistic_conductance_along": {"[010]": {"in_quanta_of_2e2_over_h": 1.55, "per_area_of_the_cross_section_per_fOhm_m2": 0.726, "the_bulk's_per_fOhm_m2": 0.252, "over_the_bulk's": 2.88, "quanta_with_the_chemical_potential_shifted_by_eV": {"-0.2": 2.24, "-0.1": 1.82, "+0.1": 1.9, "+0.2": 2.0}, "percent_in_the_up_spin": 36, "conductivity_over_the_bulk's_if_all_states_had_one_lifetime": 4.53}}, "density_of_states_at_the_chemical_potential_per_eV_and_atom_of_the_conductor": 0.423, "the_bulk's_density_of_states": 0.273, "work_function_eV": 3.71, "excess_energy_eV_per_atom": 1.754, "excess_energy_per_nominal_surface_J_m2": 2.12, "moments_in_the_atoms'_spheres_muB": {"least": 0.0, "most": 1.12, "sum": 2.24}}}, "agreement_on_the_conductance_per_area": {"[010]": {"range_across_methods_as_percent_of_their_mean": 26, "it_is": "above the bulk's in every method"}}, "inside_the_wire": {"about": "In r²SCAN. The shares of the conductance along [010] weigh each state by its projections on the atoms' spheres, which favour d orbitals.", "a_bond_joins_atoms_of_the_ideal_cut_within_A": 3.08, "percent_of_the_bulk's_bonds_lost": 50, "mean_change_in_a_bond's_length_percent": 0.1, "widest_distance_across_between_nuclei_A": 2.6, "percent_of_atoms_that_lost_a_bond": 100, "percent_of_the_conductance_on_those": 100}, "structure_in_r²SCAN": {"repeat_A": [[3.633, 0.0, 0.0]], "currents'_directions": {"[010]": [1.0, 0.0, 0.0]}, "atoms_A": [["Ti", 0.908, 4.098, 4.923], ["Si", 2.725, 4.64, 6.75], ["Ti", 2.725, 2.324, 5.6], ["Si", 0.908, 3.138, 7.323]], "their_moments_muB": [1.21, -0.01, 1.21, -0.01]}, "notes_on_the_results": {"doubts": ["A start with moments didn't settle or gave no result, so a lower magnetic state may be missed.", "It has moments in r²SCAN, unlike the bulk in these runs. r²SCAN tends to overestimate a metal's moments, so they may be too large or spurious."]}, "run_times": ["r²SCAN relaxation of a bulk crystal, in VASP, 2 runs (8 atoms): 117 to 236 s each on 16 vCPUs (AMD EPYC).", "r²SCAN bands of a bulk crystal, in VASP (8 atoms): 3,842 s on 32 vCPUs (AMD EPYC).", "PBEsol relaxation of a bulk crystal, in VASP, 2 runs (8 atoms): 34 to 178 s each on 16 vCPUs (Intel Xeon).", "PBEsol bands of a bulk crystal, in VASP (8 atoms): 1,099 s on 32 vCPUs (AMD EPYC).", "RPBE relaxation of a bulk crystal, in VASP, 2 runs (8 atoms): 49 to 155 s each on 16 vCPUs (AMD EPYC, Intel Xeon).", "RPBE bands of a bulk crystal, in VASP (8 atoms): 1,544 s on 32 vCPUs (AMD EPYC).", "PBEsol relaxation of a wire, in VASP, 2 runs (4 atoms): 39 to 50 s each on 16 vCPUs (AMD EPYC).", "r²SCAN relaxation of a wire, in VASP, 2 runs (4 atoms): 103 to 527 s each on 16 vCPUs (AMD EPYC, Intel Xeon).", "r²SCAN single point of a wire, in VASP, 6 runs (4 atoms): 124 to 1,052 s each on 16 vCPUs (AMD EPYC, Intel Xeon).", "r²SCAN bands of a wire, in VASP (4 atoms): 555 s on 16 vCPUs (AMD EPYC).", "r²SCAN single point of a bulk crystal, in VASP (8 atoms): 551 s on 16 vCPUs (AMD EPYC).", "PBEsol bands of a wire, in VASP (4 atoms): 208 s on 16 vCPUs (Intel Xeon).", "PBEsol single point of a wire, in VASP (4 atoms): 65 s on 16 vCPUs (AMD EPYC).", "PBEsol single point of a bulk crystal, in VASP (8 atoms): 290 s on 16 vCPUs (Intel Xeon).", "RPBE bands of a wire, in VASP (4 atoms): 289 s on 16 vCPUs (AMD EPYC).", "RPBE single point of a wire, in VASP (4 atoms): 51 s on 16 vCPUs (AMD EPYC).", "RPBE single point of a bulk crystal, in VASP (8 atoms): 220 s on 16 vCPUs (Intel Xeon)."]}